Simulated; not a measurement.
{"formula": "BaAl4O7", "space_group": "Pnma", "property": "point defect", "of": {"defect": "interstitial H"}, "method": {"name": "HSE06 supercell at one k-point, with the atoms held where r²SCAN left them after a search in PBEsol, and corrected for its size", "program": "VASP 6.6.1, with our DFT code for the band gap and the permittivities, and pydefect 0.10.1 for the correction", "known_error": "Hydrogen's levels were 0.09 eV from measured ones on average in eight semiconductors, though in wide gaps it came out deep where a shallow state is also seen."}, "notes": ["Charges from +1 to −1 were calculated, in a supercell of 96 atoms whose images lie 9.8 Å apart. There, at one mean-value k-point, away from Γ, VASP relaxed eleven defect structures with PBEsol, and then, with r²SCAN, the best at each charge that the defect held. A relaxation stops, often at its first step in the second functional, once it is predicted to gain under 4 meV more in the first or 8 meV in the second, and that gain is counted. One that runs out of steps may have up to 50 meV left. The size correction (after Kumagai and Oba) uses a static permittivity of 8.6 to 16.8 by axis.", "Only its likeliest places were calculated, so a lower one may have been missed. Only the nearest neighbours are listed, so longer bonds may be left out.", "The remaining notes are on the crystal's structure and ground state.", "The gap in r²SCAN is typically 20 to 30% too narrow, by our tests."], "caution": "Some of these results are doubtful; see the notes after them.", "values": {"host_band_gap_eV": 6.03, "stable_charges": null, "transition_levels": [{"charges": "+1/-1", "above_valence_band_eV": null, "below_conduction_band_eV": null}]}, "structure": {"cell": {"a": 10.264, "b": 12.891, "c": 4.898}, "sites": [["Ba", "4c", 0.1664, 0.25, 0.2266], ["Al", "8d", 0.0922, 0.6319, 0.2937], ["Al", "8d", 0.1569, 0.0016, 0.7997], ["O", "4c", 0.3384, 0.25, 0.7082], ["O", "8d", 0.0693, 0.1162, 0.8024], ["O", "8d", 0.1097, 0.6134, 0.6454], ["O", "8d", 0.1899, 0.5312, 0.1453]], "relaxed_in": "r²SCAN", "starting_structure": "a calculated one from the Materials Project"}, "ground_state": {"method": "r²SCAN", "program": "our DFT code", "energy_above_hull_meV_per_atom": 40, "magnetic_order": "none"}, "notes_on_the_results": {"notes": ["VASP then ran HSE06 on two of the defect's structures and on the perfect cell, with the atoms held. Those are the states that were stable in r²SCAN or might become so, and the hybrid hasn't tested any other charge. The valence-band top is the perfect cell's highest level, moved by r²SCAN's step from its k-point to the true top, and the gap of 6.0 eV is HSE06's by our DFT code.", "As the Fermi level rises through the gap, the defect's charge seems to go from +1 to −1. (+1/−1) isn't settled: at a charge of 0, the search for a trapped electron found only one that has at most a quarter of its orbital on any one atom, and whose depth this method can't give. Such a carrier can still be a small polaron that one atom shares with its neighbours. By r²SCAN or r²SCAN+rVV10, with the self-interaction taken out, most that we examined had over two thirds of their orbital on seven atoms. Whatever that state's energy, the charges +1 and −1 cross 4.27 eV above the valence-band top and 1.76 eV below the conduction-band bottom, so the donor level is at least that deep. The charge of −1 may not be stable at all, since the state at a charge of 0 may lie lower.", "Counting from the valence-band top, the study from r²SCAN's energies, in the same gap, has (+1/−1) unsettled at 4.23 eV.", "At a charge of +1, it has 1 O at 1.01 Å. At a charge of −1, it has 2 Al at 1.81 Å and 1 Ba at 2.47 Å.", "HSE06 often makes so wide a gap too narrow, by a few tenths of an eV or, in the widest, by over 2 eV, so levels may lie further from one edge or both than is given, and one just inside the true gap may be missed.", "The remaining notes are on the crystal's structure and ground state.", "The crystal's relaxation began in space group Pmc2_1 with 48 atoms in the primitive cell, and ended within 0.03 Å of the higher symmetry of space group Pnma.", "Another structure of this formula, one built by analogy with a form of SrAl₄O₇, in space group C2/c, lies 24 meV per atom below the crystal."]}, "run_times": {"this_property": ["Our DFT code, r²SCAN single point (48 atoms, 16 k-points): 42 s on 4 vCPUs (Intel Xeon).", "Our DFT code, r²SCAN single point (48 atoms, 72 k-points): 41 s on 16 vCPUs (Intel Xeon).", "Our DFT code, HSE06 single point with band energies (48 atoms, 8 k-points, bands at 1 k-point): 91 s on 32 vCPUs (AMD EPYC).", "Our DFT code, r²SCAN single point with band energies (48 atoms, 32 k-points, bands at 4 k-points): 15 s on 16 vCPUs (AMD EPYC).", "Our DFT code, r²SCAN DFPT Γ-point phonons, permittivity and Born charges with their ground state (48 atoms, 16 k-points, further k-points of its own for the field's response): 4.8 min on 16 vCPUs (Intel Xeon).", "pydefect, finite-size charge corrections, 17 runs: 2 to 3 s each on 4 vCPUs, summing to 39 s.", "Its runs, timed or not, include those on the perfect crystal, and the semilocal search for the defect's structures."]}}